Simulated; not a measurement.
{"property": "XPS core-level shifts at a defect", "host": "zinc-blende GaP", "formula": "GaP", "space_group": "F-43m", "defect": "N on a site of P next to Te on a site of P", "symbol": "N_P–Te_P(+1)", "charge": 1, "series": ["Core-level shifts of Te in zinc-blende GaP", "Core-level shifts of N in zinc-blende GaP", "Core-level shifts of the host's atoms around a guest on a site of P next to Te on a site of P in zinc-blende GaP"], "method": "Every value is calculated by DFT, and not measured, in the plane-wave PAW program VASP 6.6.1. The cell has 216 sites, on a lattice from r²SCAN in our DFT code, with one mean-value k-point, a cutoff of 410 eV, a finer grid for the density than usual and the PAW files Ga_GW, N, P_GW and Te_GW. The Ga that gets a hole has Ga_d_GW instead, whose d shell is in the valence, both with the hole and without, but not in the relaxation or the table of atoms. The start is the lowest state of this charge in an earlier search of many sites, shapes and spins, in r²SCAN and HSE06. Its relaxation is in the meta-GGA r²SCAN, as a closed shell. That state's bonds, charges and core levels are used to choose at most three atoms, within 5.5 Å of the defect. On that structure, r²SCAN, the screened hybrid HSE06 and the GGA PBEsol give each one's binding energy as the difference of two total energies (ΔSCF), without and with a whole core hole. Its electron leaves the cell, the valence electrons relax, and the atoms and the other core electrons are held. The hole has no spin, and there is no spin–orbit coupling. Such an energy holds a constant of the PAW file, so only its shift is given, from a reference in the same supercell. Our own code aligns each cell with the perfect one by its far atoms' core levels, and takes out the potential of a charged defect's images, as Kumagai and Oba's point charges (Phys. Rev. B 89, 195205) in the crystal's calculated static permittivity. Bader charges are from critic2, with the smooth valence density summed in the whole density's basins, so they can differ from all-electron ones. The warm-ups start from neutral atoms' density, which in a charged cell draws a harmless warning from VASP's mixer (BRMIX).", "definitions": "A positive shift is to a higher binding energy. It's that between two peaks of one sample, with one Fermi level, in the limit of few defects. A defect that moves the Fermi level also moves all the peaks together, which isn't counted. A charged defect's own potential is counted, with no screening by free carriers or by a nearby defect of the other sign. The initial-state part is from the Kohn–Sham core level in the ground state, and the screening part is the rest, which is negative where the electrons screen the hole better than at the reference. The final state is the one that an SCF with a closed shell reached, and there are no satellites, widths or intensities. Few atoms lie beside a dilute defect, so a shift doesn't show that its peak could be seen. A small v is a vacancy.", "lab_check": "This method missed its lab check, whose mark was a mean miss of 25%. On 36 shifts of a host's atom with one or two known bonds changed, r²SCAN's mean miss was 0.63 eV, or 56% of the measured shifts' mean size (59% in HSE06 and 52% in PBEsol). Of the 34 that were measured at 0.3 eV or more, it gave 33 the right sign and 1 almost no shift, but it gave the smaller shift of Si–H in silicon the wrong sign. All are lines of O, C, Si, Ge or As, so no metal's line was checked, and none was measured at a lone defect in a bulk crystal. They are of the same bond at a surface, at an interface or in a film, where its strain, screening and charge differ. Our shift was too large in 13 of the 14 where our defect was charged (mostly O–H), and too small in 15 of the 22 where it was neutral. On 6 shifts between two forms of a guest, mostly in heavily doped or implanted samples, r²SCAN's mean miss was 2.55 eV (89%), with every sign right. Most of that miss is from two shifts in SiO₂ between forms of opposite charge, which it made about 2.5 times too large.", "known_error": "In our tests in r²SCAN, a cell about twice as large moved 35 shifts at 16 charged defects by a mean 0.02 eV (1.5% of their mean size) and at most 0.08, and 12 shifts at 6 neutral ones by a mean 0.04 eV (6%) and at most 0.15, at a deep defect in silicon. A cutoff of 600 eV with harder PAW files for the light elements moved 20 shifts by a mean 0.01 eV (0.7%). Like atoms' core levels in the perfect cells differ by up to 0.04 eV, and mostly by under 0.01, so a shift of under 0.1 eV means little. Searching 61 defects again, with three times the random moves, found a lower state at 7 of their 183 stable charges (4%).", "notes": ["With one k-point, atoms that should be alike beside a deep defect in silicon can differ in their places and shifts, and the most shifted of them is the one given. This host has shown the same error."], "lines": [{"line": "Te 3d", "atom": "Te1", "which": "the defect's own Te", "neighbours_in_r²SCAN": "4 Ga at 2.63 to 2.67 Å", "Bader_charge_in_r²SCAN_e": -0.49, "against": "the line of Te_P(+1) in the same crystal", "shift_eV": {"r²SCAN": -0.03, "HSE06": -0.03, "PBEsol": -0.03}, "agreement_between_methods": "The three methods agree that it's within 0.1 eV of zero. They span 0.00 eV.", "parts_in_r²SCAN_eV": {"initial_state": -0.03, "screening": 0.0}, "alignment_and_images_included_in_r²SCAN_eV": -0.04, "reference_sites_in_r²SCAN": [{"neighbours": "4 Ga at 2.64 Å", "Bader_charge_e": -0.48}]}, {"line": "N 1s", "atom": "N2", "which": "the defect's own N", "neighbours_in_r²SCAN": "4 Ga at 2.01 to 2.07 Å", "Bader_charge_in_r²SCAN_e": -1.35, "against": "the line of N_P(0) in the same crystal", "shift_eV": {"r²SCAN": 0.33, "HSE06": 0.34, "PBEsol": 0.31}, "agreement_between_methods": "The three methods agree on the sign. They span 0.03 eV, or 9% of their mean size.", "parts_in_r²SCAN_eV": {"initial_state": 0.33, "screening": 0.0}, "alignment_and_images_included_in_r²SCAN_eV": 0.25, "reference_sites_in_r²SCAN": [{"neighbours": "4 Ga at 2.05 to 2.06 Å", "Bader_charge_e": -1.36}]}, {"line": "Ga 2p", "atom": "Ga3", "which": "the Ga whose bonds the defect changes most, or one of several such, which is on or near a site of its own, 2.0 Å from the nearest part of the defect", "neighbours_in_r²SCAN": "1 N at 2.01 Å, 2 P at 2.38 Å and 1 Te at 2.67 Å", "Bader_charge_in_r²SCAN_e": 0.95, "against": "the line of Ga in the perfect crystal", "shift_eV": {"r²SCAN": 0.76, "HSE06": 0.8, "PBEsol": 0.7}, "agreement_between_methods": "The three methods agree on the sign. They span 0.10 eV, or 13% of their mean size.", "parts_in_r²SCAN_eV": {"initial_state": 0.65, "screening": 0.11}, "alignment_and_images_included_in_r²SCAN_eV": 0.21, "reference_sites_in_r²SCAN": [{"neighbours": "4 P at 2.36 Å", "Bader_charge_e": 0.8}]}], "structure_in_r²SCAN": {"shape": "One Te lies on a 4-fold site of P, with 4 Ga at 2.63 to 2.67 Å. One N lies on a 4-fold site of P, with 4 Ga at 2.01 to 2.07 Å. Those two atoms are 3.85 Å apart.", "largest_force_eV_per_Å": 0.01, "triplet_above_the_closed_shell_at_this_structure_and_k_point_eV": 1.92, "references": {"N_P(0)": "One N lies on a 4-fold site of P, with 4 Ga at 2.05 to 2.06 Å.", "Te_P(+1)": "One Te lies on a 4-fold site of P, with 4 Ga at 2.64 Å."}, "primitive_cell_Å": ["2.7260 -2.7260 0.0000", "-2.7260 0.0000 -2.7260", "2.7260 2.7260 0.0000"], "supercell_matrix": [[-3, -6, -3], [-3, 0, 3], [-3, 0, -3]], "nearest_image_Å": 16.4}, "run_times": ["r²SCAN relaxation in VASP, with core levels and a triplet's single point, 3 runs (216 atoms): 816 to 1,437 s each on 16 vCPUs (AMD EPYC, Intel Xeon).", "r²SCAN relaxation of the perfect cell in VASP, with core levels (216 atoms): 505 s on 16 vCPUs (AMD EPYC).", "r²SCAN single point in VASP, and its Bader charges in critic2, 4 runs (216 atoms): 823 to 1,510 s each on 16 vCPUs (AMD EPYC).", "r²SCAN single points without a core hole and with each, in VASP, from a semilocal warm-up, 6 runs (216 atoms): 781 to 1,364 s each on 16 vCPUs (AMD EPYC, Intel Xeon).", "HSE06 single point without a core hole, in VASP, from a semilocal warm-up, 6 runs (216 atoms): 1,581 to 2,144 s each on 16 vCPUs (AMD EPYC, Intel Xeon).", "HSE06 single point with a core hole, in VASP, from a semilocal warm-up, 7 runs (216 atoms): 1,736 to 2,682 s each on 16 vCPUs (AMD EPYC, Intel Xeon).", "PBEsol single points without a core hole and with each, in VASP, from a semilocal warm-up, 6 runs (216 atoms): 366 to 1,230 s each on 16 vCPUs (AMD EPYC, Intel Xeon).", "PBEsol single point without a core hole, in VASP, from a semilocal warm-up (216 atoms): 176 s on 16 vCPUs (Intel Xeon)."]}